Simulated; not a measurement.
{"formula": "Ca10(PO4)6Se", "space_group": "P-3", "property": "Bader charges", "method": {"name": "r²SCAN, with Bader's analysis of the density", "program": "our DFT code", "known_error": "In our tests on over 100 crystals, our DFT code's and VASP's mean charges of an element differed by 0.01 e in the median, and by about 0.3 e at most, in perchlorates, where our DFT code's match a calculation with all the electrons."}, "notes": ["A Bader charge is not an oxidation state: in a salt it's usually smaller, and in an alloy it also counts how the atoms share the space.", "Our own script averages the atoms' charges, and gives any maximum of the density on a bond between two like atoms of a non-metal or metalloid to those atoms.", "The remaining notes are on the crystal's structure and ground state.", "The gap in r²SCAN is typically 20 to 30% too narrow, by our tests."], "values": {"mean_charges_e": {"Ca": 1.64, "P": 3.87, "O": -1.59, "Se": -1.46}, "mean_basin_volumes_Å3": {"Ca": 12.2, "P": 2.7, "O": 14.9, "Se": 37.3}}, "structure": {"cell": {"a": 9.497, "c": 6.827}, "sites": [["Ca", "2d", "1/3", "2/3", 0.0124], ["Ca", "2d", "1/3", "2/3", 0.5204], ["Ca", "6g", 0.0128, 0.2626, 0.7496], ["P", "6g", 0.029, 0.4002, 0.2511], ["O", "6g", 0.0704, 0.3069, 0.4043], ["O", "6g", 0.0993, 0.3902, 0.0525], ["O", "6g", 0.1159, 0.5838, 0.302], ["O", "6g", 0.1569, 0.6734, 0.7551], ["Se", "1a", 0, 0, 0]], "relaxed_in": "r²SCAN", "starting_structure": "a measured one from the Crystallography Open Database"}, "ground_state": {"method": "r²SCAN", "program": "our DFT code", "energy_above_hull_meV_per_atom": 0, "magnetic_order": "none"}, "run_times": {"this_property": ["Our DFT code, r²SCAN single point with Bader charges (41 atoms, 96 k-points): 31 s on 16 vCPUs (AMD EPYC)."]}}